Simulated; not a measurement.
{"material": "amorphous Hf₅₁Al₄₉ oxynitride with 36% N", "nominal_atomic_percent": {"Al": 19.7, "Hf": 20.5, "N": 21.53, "O": 38.27}, "how_its_cells_were_made": "The learned potential PET-MAD-S 1.6 cooled 6 melts of about 102 atoms (starting temperature 4200 to 4400 K) at 93 to 98 K/ps, with its pressure corrected to DFT's, to 45% of their starting temperature, and then to 300 K in a few ps. VASP, in r²SCAN+rVV10 without spin, then relaxed each glass's atoms and volume at 0 K. Springs kept the hot anions from pairing. So fast a quench leaves more disorder than a real glass has, and the composition may really crystallise or unmix.", "cell": "Number 2 of 6. One cell's values scatter about the glass's.", "atoms_in_the_cell": {"Al": 20, "Hf": 21, "N": 22, "O": 39}, "structure": {"method": "A learned potential's quench, last relaxed in r²SCAN+rVV10 by our DFT code.", "cubic_cell_side_angstrom": 10.627, "positions_angstrom": {"Al": [[3.05, 9.2, 6.05], [5.3, 7.2, 6.4], [1.5, 2.83, 9.64], [5.01, 9.58, 7.59], [5.17, 0.4, 10.27], [3.57, 4.67, 8.02], [6.22, 1.61, 7.1], [2.17, 4.11, 2.19], [0.35, 5.22, 7.86], [6.65, 4.36, 9.05], [6.22, 8.79, 1.7], [7.63, 10.32, 9.62], [9.84, 3.4, 2.91], [9.61, 4.26, 10.45], [7.98, 6.02, 1.59], [2.73, 6.79, 0.65], [0.81, 9.32, 0.79], [2.49, 1.09, 1.22], [2.62, 6.21, 5.74], [0.21, 0.05, 8.64]], "Hf": [[0.14, 6.73, 2.06], [5.42, 5.54, 2.72], [1.82, 7.84, 8.48], [7.55, 2.5, 1.07], [7.2, 4.46, 5.8], [7.67, 7.81, 4.35], [8.94, 2.67, 8.03], [9.09, 10.36, 2.22], [8.57, 6.87, 7.75], [4.22, 3.33, 0.14], [5.77, 10.25, 4.26], [9.15, 1.82, 4.91], [1.43, 3.23, 5.45], [1.42, 0.58, 3.67], [8.59, 10.03, 6.98], [9.89, 5.68, 4.87], [4.46, 2.5, 4.25], [5.51, 6.94, 9.91], [3.09, 1.35, 7.39], [0.33, 8.65, 5.35], [3.28, 8.11, 3.08]], "N": [[9.15, 5.04, 6.93], [7.47, 9.38, 2.99], [4.89, 4.94, 9.53], [5.72, 2.04, 0.29], [6.53, 7.01, 1.16], [4.79, 1.31, 5.96], [4.78, 8.87, 5.75], [8.79, 3.85, 4.47], [9.09, 0.68, 8.71], [9.25, 7.69, 5.85], [2.16, 2.84, 0.75], [1.81, 8.05, 1.57], [4.79, 9.34, 2.73], [6.0, 0.32, 8.48], [8.8, 6.52, 3.21], [6.7, 3.4, 7.46], [0.86, 0.25, 1.73], [7.92, 1.35, 6.36], [1.92, 7.79, 6.44], [3.15, 9.95, 7.72], [8.03, 3.47, 9.87], [0.06, 3.81, 9.04]], "O": [[3.3, 6.41, 4.15], [10.53, 6.91, 8.42], [3.14, 1.25, 2.93], [1.35, 1.34, 8.67], [8.18, 0.47, 0.58], [0.03, 9.87, 7.03], [2.21, 9.46, 4.43], [2.04, 1.26, 5.66], [8.1, 8.85, 8.54], [7.26, 9.49, 5.58], [6.15, 9.54, 0.04], [5.46, 7.93, 8.11], [7.04, 4.45, 1.88], [5.94, 6.89, 4.08], [3.37, 7.43, 9.78], [3.01, 3.51, 6.63], [2.08, 5.66, 8.34], [0.61, 7.2, 4.01], [5.64, 4.16, 4.46], [4.09, 4.16, 1.98], [1.67, 5.49, 1.11], [7.21, 6.08, 9.07], [8.64, 1.68, 2.87], [2.63, 3.62, 3.89], [9.66, 3.23, 1.22], [0.36, 2.31, 3.83], [3.48, 0.38, 0.0], [5.87, 1.46, 3.41], [10.1, 10.38, 4.32], [10.37, 2.5, 6.43], [4.12, 6.76, 1.66], [0.82, 9.32, 9.64], [9.89, 8.64, 1.41], [3.23, 3.01, 8.93], [0.38, 4.77, 3.12], [6.93, 6.45, 6.3], [4.12, 5.89, 6.71], [9.45, 5.85, 0.62], [1.06, 5.21, 5.98]]}}, "density": {"method": "The volume that VASP's r²SCAN+rVV10 gave after the learned potential's quench.", "known_error": "It was 4% from the measured density (root mean square) in 45 oxide glasses and dense films.", "g_per_cm3": 7.22}, "thermal_conductivity": {"method": "Calculated by the harmonic theory of Allen and Feldman, in r²SCAN+rVV10 without spin, by our plane-wave PAW DFT code. That relaxed the cell's atoms again at its volume, to 0.003 eV/Å, and found its force constants by perturbation theory, at 500 eV and Γ. They were interpolated to 4×4×4 wavevectors, with the long-ranged forces of the Born charges. A mode's diffusivity sums its couplings to the others by the heat flux, and we gave that sum's delta function a Gaussian's standard deviation of 1.3 meV, which is four spacings of the lower half of the modes. The modes have Bose–Einstein statistics, and the structure is frozen at every temperature. Anharmonicity, the long free paths of sound waves, any electrons' heat and a film's interfaces are left out.", "known_error": "It usually reads low, and it failed its check on films. For about 55 bulk oxide glasses at room temperature, it gave a median 0.8 of the measured value, and 0.65 to 1.1 for eight in ten. About a quarter of those were measured as diffusivities, which we multiplied by our own heat capacities. For 19 oxide and nitride films the median was 0.8 too, but that range was 0.5 to 1.6, and it predicted the changes between one laboratory's films no better than assuming none. In–Zn and In–Ga–Zn oxides read 0.45 to 0.75, and no oxide of Hf or Zr could be checked. Other temperatures are nearly unchecked, and the cold values can be much lower still, as Si₃N₄'s was at 100 K.", "cautions": ["Some of these results are doubtful; see the notes after them."], "at_300_k_w_per_m_k": 0.814, "along_x_y_and_z_at_300_k_w_per_m_k": [0.817, 0.834, 0.791], "by_temperature_w_per_m_k": {"100 K": 0.354, "150 K": 0.512, "200 K": 0.641, "250 K": 0.74, "300 K": 0.814, "400 K": 0.91, "500 K": 0.965, "600 K": 0.999}, "notes_on_the_results": {"cautions": ["In this cell, some interpolated modes away from Γ are imaginary, and are left out.", "In this cell, halving or doubling the Gaussian changes the value at 100 K by 10%."]}}, "dielectric_response": {"method": "Perturbation theory in r²SCAN+rVV10 by our DFT code, on a shifted 2×2×2 mesh, with the ions' part from the harmonic modes at Γ. One soft mode can dominate that part in a cell.", "known_error": "These weren't themselves checked against measurements. In 356 oxide cells both constants were a median 2% above those of a method in VASP, whose static constant erred by about 25% against measured oxides. That one was 1.6 to 1.8 times too high for five of nine films with much La or Zr, and only 0.4 to 0.6 of the four highest measured constants, those of Nb₂O₅, SrTa₂O₆, LaLuO₃ and a bismuth borate.", "electronic_dielectric_constant": 4.61, "static_dielectric_constant": 18.6, "mean_born_charges_e": {"Al": 2.82, "Hf": 4.68, "N": -2.76, "O": -2.41}}, "run_times": ["r²SCAN+rVV10 relaxation, perturbation theory with a field and Allen–Feldman sums in our DFT code (102 atoms): 641 s on 16 vCPUs (AMD EPYC)."]}